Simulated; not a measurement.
{"series": "Knocking atoms off amorphous HfO₂ with 6.7 OH per nm², then modified (OH replaced by Cl: 8 in the cell, or 6.7 per nm²), along the normal", "what_changes": "the kicked atoms", "about": "These values are gathered from the members' own records, and the series may have further members that aren't given here. A pair of members is compared in the methods that have both. The methods disagree on it if two put it in opposite orders, each by more than any stated margin, and it's otherwise too close to tell if one is within that margin. Signs are counted likewise. A percentage is null where the mean size is within the margin. Agreement between methods doesn't show that they're right.", "quantities": [{"quantity": "the least kick that takes it off, in eV", "methods_and_checks": ["Molecular dynamics in r²SCAN in VASP, on few k-points, with each threshold found to within 3%. Where surfaces are compared, each has one site, chosen for its few bonds to the host, and beside a foreign atom if any is. It needn't be the easiest site. A group's atoms all get the same velocity, and the threshold for a recoil of just one of them could be quite different. A sample was searched again in other functionals. Three thresholds in r²SCAN were checked against electron-beam damage. A threshold's largest part is the energy to free an atom, which was checked by 24 elements' cohesive energies, without zero-point or spin–orbit terms. In r²SCAN those are a mean of 0.36 eV (6%) off, and the differences between elements 0.51 eV (25%), of which 94% have the right sign. The three thresholds meet the marks that were set beforehand, and those differences miss theirs, of 20%. Neither check has a surface of this sort, so it's unchecked."], "members": [{"member": "Hf from atom 80, with 7 bonds to Cl and O", "note": "HfCl₄ leaves. Its own record lists doubts.", "r²SCAN": 15.9}, {"member": "HfCl from atom 63, with 5 bonds to Cl and O", "note": "HfCl₂O leaves. Its own record lists doubts.", "r²SCAN": 15.0}, {"member": "HfCl from atom 80, with 7 bonds to Cl, Hf and O", "note": "HfCl₄ leaves. Its own record lists doubts.", "r²SCAN": 15.2}, {"member": "HfCl from atom 87, with 6 bonds to Cl, Hf and O", "note": "HfCl₂O leaves. It probably has to squeeze past another atom. Its own record lists doubts.", "r²SCAN": 21.5}, {"member": "HfCl₄ from atom 63, with 6 bonds to Hf and O", "note": "Its own record lists doubts.", "r²SCAN": 11.4}, {"member": "HfCl₄ from atom 80, with 8 bonds to Hf and O", "note": "Its own record lists doubts.", "r²SCAN": 20.1}]}, {"quantity": "the frozen removal energy, in eV", "methods_and_checks": ["In VASP, on few k-points. The energy to take the kicked atoms far away with every atom frozen, theirs and the slab's, as single points on the r²SCAN structure. The slab and the free atoms are each neutral, and each the lowest that a few starting spins led to. The other methods start from r²SCAN's electronic states, and only rVV10 has long-range dispersion. Nothing relaxes, so it's more than a desorption energy. It can't be measured."], "members": [{"member": "Hf from atom 80, with 7 bonds to Cl and O", "note": "Its own record lists doubts.", "r²SCAN": 22.73, "r²SCAN+rVV10": 23.05, "PBEsol": 22.65, "RPBE": 20.39, "HSE06": 22.98}, {"member": "HfCl from atom 63, with 5 bonds to Cl and O", "note": "Its own record lists doubts.", "r²SCAN": 17.8, "r²SCAN+rVV10": 18.1, "PBEsol": 17.88, "RPBE": 15.93, "HSE06": 17.73}, {"member": "HfCl from atom 80, with 7 bonds to Cl, Hf and O", "note": "Its own record lists doubts.", "r²SCAN": 19.06, "r²SCAN+rVV10": 19.53, "PBEsol": 18.96, "RPBE": 16.47, "HSE06": 19.07}, {"member": "HfCl from atom 87, with 6 bonds to Cl, Hf and O", "note": "Its own record lists doubts.", "r²SCAN": 19.76, "r²SCAN+rVV10": 20.23, "PBEsol": 19.71, "RPBE": 17.2, "HSE06": 19.58}, {"member": "HfCl₄ from atom 63, with 6 bonds to Hf and O", "note": "Its own record lists doubts.", "r²SCAN": 13.09, "r²SCAN+rVV10": 13.75, "PBEsol": 12.55, "RPBE": 10.29, "HSE06": 12.84}, {"member": "HfCl₄ from atom 80, with 8 bonds to Hf and O", "note": "Its own record lists doubts.", "r²SCAN": 17.45, "r²SCAN+rVV10": 18.26, "PBEsol": 16.63, "RPBE": 13.76, "HSE06": 17.18}], "agreement": {"margin": 0.1, "all methods": {"on_each_member's_sign": {"agree": 6, "disagree": 0}, "on_each_pair's_order": {"agree": 14, "disagree": 1}}, "r²SCAN+rVV10 against r²SCAN": {"on_each_member's_sign": {"agree": 6, "disagree": 0}, "on_each_pair's_order": {"agree": 14, "disagree": 1}, "mean_difference": 0.505, "mean_absolute_difference_as_percent_of_the_mean_size": 2.8, "mean_absolute_difference_in_changes_between_members_as_percent_of_their_mean_size": 6.3}, "PBEsol against r²SCAN": {"on_each_member's_sign": {"agree": 6, "disagree": 0}, "on_each_pair's_order": {"agree": 15, "disagree": 0}, "mean_difference": -0.252, "mean_absolute_difference_as_percent_of_the_mean_size": 1.5, "mean_absolute_difference_in_changes_between_members_as_percent_of_their_mean_size": 10.6}, "RPBE against r²SCAN": {"on_each_member's_sign": {"agree": 6, "disagree": 0}, "on_each_pair's_order": {"agree": 15, "disagree": 0}, "mean_difference": -2.64, "mean_absolute_difference_as_percent_of_the_mean_size": 14.4, "mean_absolute_difference_in_changes_between_members_as_percent_of_their_mean_size": 18.6}, "HSE06 against r²SCAN": {"on_each_member's_sign": {"agree": 6, "disagree": 0}, "on_each_pair's_order": {"agree": 15, "disagree": 0}, "mean_difference": -0.085, "mean_absolute_difference_as_percent_of_the_mean_size": 0.9, "mean_absolute_difference_in_changes_between_members_as_percent_of_their_mean_size": 6.2}}}]}